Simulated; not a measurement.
{"formula": "Cu3Au8Al2", "space_group": "Cmmm", "property": "optical response and colour of a metal", "method": {"name": "r²SCAN", "program": "dft", "known_error": "In our tests on 21 metals, its reflectance near 633 nm missed the measured one by 4 percentage points in the median, but by 19 to 28 in copper, TiN and AuAl₂, and in an earlier test by 38 in VN."}, "notes": ["The spectrum is that of independent particles, without local fields or spin–orbit coupling. The free electrons' damping isn't calculated, but taken as 0.1 eV. The transitions between bands are smeared by 0.1 eV, and their lifetimes, which would smooth peaks and dips, are left out.", "A reflectance is a flat surface's at normal incidence, and the colour is that of its mirror reflection in daylight. They and ε are means over polarisations. The film is free-standing and has that mean ε, and the sunlight is AM1.5G. The sphere is far smaller than the wavelength, and a value for a range is a mean over photon energy.", "r²SCAN puts the filled d bands of Cu and Au too high, so any transitions from them begin too low, in a true metal by some tenths of an eV.", "The lowest plasmon is taken as the first energy at which ε₁ rises through zero with an ε₂ under 2, or under 5 if that zero is sharp."], "structure": {"cell": {"a": 8.413, "b": 12.688, "c": 4.148}, "sites": [["Cu", "2a", 0, 0, 0], ["Cu", "4h", 0.2393, 0, 0.5], ["Au", "4j", 0, 0.1361, 0.5], ["Au", "4j", 0, 0.3822, 0.5], ["Au", "8p", 0.251, 0.1286, 0], ["Al", "4i", 0, 0.2557, 0]], "relaxed_in": "r²SCAN", "starting_structure": "a calculated one from the Alexandria database"}, "values": {"unscreened_plasma_energy_of_free_electrons_eV": 7.21, "least_unscreened_plasma_energy_over_polarisations_eV": 6.79, "polarisation_of_plasmon_and_onset": "none, as they are those of the mean ε", "lowest_plasmon_eV": null, "interband_onset_eV": null, "reflectance_percent": {"450 nm": 62, "550 nm": 77, "633 nm": 87, "650 nm": 88}, "permittivity_at_633_nm": {"ε1": -18, "ε2": 6.0}, "interband_ε2": {"0.5 eV": 104, "0.75 eV": 46, "1 eV": 33, "1.25 eV": 18, "1.5 eV": 9.7, "2 eV": 5.3, "3 eV": 6.6, "5 eV": 4.0}, "plasmonic_quality_−ε1/ε2_at_633_nm": 2.9, "colour_CIELAB": {"L*": 90, "a*": 2, "b*": 12, "C*": 13}, "sunlight_absorbed_by_an_opaque_piece_percent": 17, "daylight_through_a_10_nm_film_percent": 41, "width_of_hyperbolic_range_eV": 0.0, "absorption_of_a_small_sphere_in_water_um2_per_um3": {"400 to 700 nm": 24, "700 to 1350 nm": 1.2}, "mean_interband_ε2_from_800_to_2500_nm": 35}, "ground_state": {"method": "r²SCAN", "program": "dft", "energy_above_hull_meV_per_atom": 60, "magnetic_order": "none"}, "notes_on_the_results": {"notes": ["The free electrons' plasma energy is 7.21 eV (7.4 along a, 6.8 along b and 7.5 along c). The mean ε₁ first rises through zero at 7.81 eV, but with an ε₂ of 2.7 that is too damped to count as a plasmon. With such a loss a zero counts only if its width is under a fifth of its energy, and this one's width is more than that energy. The mean ε has no plasmon up to 22 eV.", "Up to 8 eV, the mean ε₂ of the transitions between bands has a local peak of 6.8 at 2.7 eV. It is already over 1 at 0.3 eV, the lowest energy that is looked at, so no onset is given.", "The absorption of a small sphere of it in water has no strong, clear peak between 0.5 and 5 eV, but rises to 100 μm² per μm³ by 5 eV. The sphere's plasmon needs ε₁ near −3.5 and a small ε₂.", "From 7.56 eV to 7.91 eV, ε₁ is negative for one polarisation and positive for another. But to count as hyperbolic it has to be larger in size than ε₂ in both, and no such range is 0.05 eV wide. Within that stretch it comes nearest at 7.82 eV, where ε is −0.06 + 2.7i along a, 0.06 + 2.7i along b and 0.02 + 2.7i along c."]}, "run_times": {"this_property": ["r²SCAN single point with independent-particle optics (13 atoms, 288 k-points, 144-point k-mesh for the optics, 178 bands, k·p interpolation between the k-points): 4.2 min on 4 vCPUs (Intel Xeon)."]}}